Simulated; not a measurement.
{"formula": "BaZnOSe", "space_group": "Cmcm", "property": "electric field gradients and quadrupole couplings", "method": {"name": "r²SCAN", "program": "dft", "known_error": "In our tests on 74 crystals, 83 quadrupole couplings of various elements lay typically 10% from the measured ones, and within 25% four times in five, though small ones can be far off."}, "notes": ["The gradients are for atoms at rest. Vzz is the tensor's principal value of largest size. A coupling is the size of eQVzz/h, for the isotope's tabulated quadrupole moment Q (Stone, IAEA, INDC(NDS)-0833, 2021).", "The remaining notes are on the crystal's structure and ground state.", "The gap of an oxide of Zn, Cd, In or tetravalent Sn in r²SCAN is often half the real one."], "caution": "Some of these results are doubtful; see the notes after them.", "structure": {"cell": {"a": 4.082, "b": 13.255, "c": 6.187}, "sites": [["Ba", "4c", 0, 0.3977, 0.25], ["Zn", "4c", 0, 0.0932, 0.25], ["O", "4a", 0, 0, 0], ["Se", "4c", 0, 0.6934, 0.25]], "relaxed_in": "r²SCAN", "starting_structure": "a calculated one from the Open Quantum Materials Database"}, "values": {"sites": {"Ba": {"Vzz_1e21_V_per_m2": 6.18, "asymmetry": 0.83, "isotope": "137Ba", "quadrupole_coupling_size_MHz": 35.3, "highest_NQR_line_MHz": 19.6}, "Zn": {"Vzz_1e21_V_per_m2": -1.45, "asymmetry": 0.95, "Vzz_axis": "along c", "isotope": "67Zn", "quadrupole_coupling_size_MHz": 4.27, "highest_NQR_line_MHz": 1.14}, "O": {"Vzz_1e21_V_per_m2": 7.1, "asymmetry": 0.04, "isotope": "17O", "quadrupole_coupling_size_MHz": 4.4, "highest_NQR_line_MHz": 1.32}, "Se": {"Vzz_1e21_V_per_m2": -16.6, "asymmetry": 0.72}}}, "ground_state": {"method": "r²SCAN", "program": "dft", "energy_above_hull_meV_per_atom": 25, "magnetic_order": "none"}, "notes_on_the_results": {"notes": ["Where the asymmetry is near 1, Vzz's sign and axis say little."]}, "run_times": {"this_property": ["r²SCAN single point with electric field gradients (8 atoms, 216 k-points): 11 s on 4 vCPUs (AMD EPYC)."]}}